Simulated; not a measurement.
{"formula": "SrO3", "space_group": "Aea2", "property": "orbital make-up of the electronic states", "method": {"name": "r²SCAN, with Löwdin's projections of the states", "program": "our DFT code", "known_error": "In our tests on 61 crystals, our DFT code and VASP agreed within 0.05 eV on a centre and 1 point on a share nine times in ten, but another choice of orbitals often changes a share by 10 to 60% of itself, and typically moves a centre by 0.1 eV, or by 0.3 for an early metal's d and 0.7 for a metal's p."}, "notes": ["Our DFT code projects the states on free atoms' orbitals, made orthogonal by Löwdin's method, and our own script averages over energy, so counts and shares are approximate.", "A shell's centre is the mean energy of the middle 80% of its filled states, over all its element's atoms, and its marks are the means around their 10% and 90% points. Its count includes its share of the bonds, so a formally empty shell has one too.", "What a shell has below the lowest energy that is counted, as in the 2s bands of N, O and F, is left out, so its count can be short.", "Energies are from the valence-band top, and states are counted down to −12 eV. A shell may have gaps between its marks, so its centre is a mean and needn't be a level. Weight in a distant band can pull a mark far out, and the centre too.", "The shares of the highest filled and the lowest empty state are means over any states that are degenerate with them. Those within 0.3 eV can differ, since a flatter band nearby can outweigh that state.", "The rest of the states lies in shells that aren't named, such as most elements' outer s, or in no orbital, as between the atoms. Most metals' empty p shells aren't projected on, so their neighbours' counts and shares take in part of that weight.", "The empty d shell of Sr is projected on for the shares, and not for the counts.", "The d shell of Sr is wide enough to take in part of the neighbours' states, so its weight in the filled states can be too high.", "The remaining notes are on the crystal's structure and ground state.", "The gap in r²SCAN is typically 20 to 30% too narrow, by our tests."], "structure": {"cell": {"a": 5.862, "b": 6.533, "c": 5.952}, "sites": [["Sr", "4a", 0, 0, 0], ["O", "4a", 0, 0, 0.4729], ["O", "8b", 0.1199, 0.1432, 0.6168]], "relaxed_in": "r²SCAN", "starting_structure": "a calculated one, made by putting other elements into a structure from the Materials Project or the Crystallography Open Database and relaxing it with the learned potential PET-OMat"}, "values": {"filled_shells": {"O 2p": {"electrons_per_atom": 4.3, "centre_eV": -4.01, "lower_mark_eV": -7.4, "upper_mark_eV": -0.9}}, "shares_within_0.3_eV_of_the_valence_band_top_percent": {"O 2p": 97, "Sr 4d": 2, "the rest": 2}, "shares_within_0.3_eV_of_the_conduction_band_bottom_percent": {"O 2p": 50, "Sr 4d": 33, "the rest": 18}, "shares_of_the_highest_filled_state_percent": {"O 2p": 98, "Sr 4d": 1, "the rest": 1}, "shares_of_the_lowest_empty_state_percent": {"O 2p": 44, "Sr 4d": 38, "the rest": 18}}, "ground_state": {"method": "r²SCAN", "program": "our DFT code", "energy_above_hull_meV_per_atom": 71, "magnetic_order": "none"}, "run_times": {"this_property": ["Our DFT code, r²SCAN single point with density of states, 2 runs (8 atoms, 180 k-points, 1,690-point k-mesh for the density of states): 10 to 11 s each on 16 vCPUs (AMD EPYC).", "Of these, the runs added for the analysis of the shells (methods run: r²SCAN) used 2.7 vCPU-minutes.", "Of these, the runs added for the analysis of the band edges (methods run: r²SCAN) used 2.9 vCPU-minutes.", "A calculation may also rest on runs that weren't added for it."]}}